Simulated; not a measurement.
{"formula": "HfV2Pd9", "space_group": "P4/mmm", "property": "relaxed structure and formation energy", "method": {"name": "r²SCAN", "program": "dft", "known_error": "On magnetic metals in our tests, it missed measured formation enthalpies by 0.08 eV per atom and volumes by 2% on average. Its competing phases and elements may have used any of our builds. Put on one zero, their energies agreed within 0.13 meV per atom in nine of ten, but about one magnetic run in fifty ended in another state."}, "notes": ["A learned potential took the relaxation's first steps, and DFT finished it. No distortion of lower symmetry was looked for, except any that an order of spins or orbitals brings, so the crystal may be unstable against one.", "The values with spin–orbit coupling rest on a further run, with no atom moved and the spins started along c. All the others leave it out.", "The hull is built from a list of measured and predicted phases of these elements, in the same method. Most of those were relaxed by a learned potential and then loosely by DFT, which in a few left the potential's cell as it was.", "In our tests the cohesive energies of 22 transition metals missed by 0.4 eV per atom on average, and a compound carries its elements' errors in proportion.", "The states at the Fermi level are averaged over about 0.1 eV.", "A label such as Pd1 counts that element's sites, in the structure's order.", "The formation energy is relative to hcp Hf, bcc V and fcc Pd (ferromagnetic in r²SCAN, unlike the real metal; the moments lower that metal by about 10 meV per Pd atom).", "Our list of phases has no other structure of this formula, so none was compared.", "r²SCAN can give a metal moments that are too large, or that the real one lacks, and can choose the wrong order."], "structure": {"cell": {"a": 3.924, "c": 11.714}, "sites": [["Hf", "1a", 0, 0, 0], ["V", "2g", 0, 0, 0.3397], ["Pd", "1c", 0.5, 0.5, 0], ["Pd", "2e", 0, 0.5, 0.5], ["Pd", "2h", 0.5, 0.5, 0.3348], ["Pd", "4i", 0, 0.5, 0.1709]], "relaxed_in": "r²SCAN", "before_relaxation": {"source": "a calculated one from the Alexandria database", "space_group": "P4/mmm", "cell": {"a": 3.944, "c": 11.817}, "sites": [["Hf", "1a", 0, 0, 0], ["V", "2g", 0, 0, 0.3381], ["Pd", "1c", 0.5, 0.5, 0], ["Pd", "2e", 0, 0.5, 0.5], ["Pd", "2h", 0.5, 0.5, 0.3358], ["Pd", "4i", 0, 0.5, 0.1716]]}}, "values": {"formation_energy_eV_per_atom": -0.475, "energy_above_hull_meV_per_atom": 4, "cohesive_energy_eV_per_atom": 4.86, "band_gap_eV": 0.0, "states_at_fermi_level_per_eV_per_atom": 0.46, "unenhanced_sommerfeld_coefficient_mJ_per_K2_per_mol_of_atoms": 1.08, "density_g_per_cm3": 11.4, "volume_Å3_per_atom": 15.03, "magnetic_order": "antiferromagnetic", "kind_of_order_is_decided_in_this_method": true, "net_moment_μB_per_formula_unit": 0.0, "formation_energy_with_spin_orbit_eV_per_atom": -0.474, "band_gap_with_spin_orbit_eV": 0.0, "states_at_fermi_level_with_spin_orbit_per_eV_per_atom": 0.46, "dimensions_of_bonding": 3, "is_polar": false, "nearest_neighbours_Å": {"V–Pd": 2.72, "Pd–Pd": 2.75, "Hf–Pd": 2.77}, "neighbours": {"Hf": "12 Pd (4 at 2.77 and 8 at 2.80 Å) [cuboctahedron]", "V": "12 Pd (4 at 2.72, 4 at 2.78 and 4 at 2.79 Å) [cuboctahedron]", "Pd1": "4 Hf at 2.77 Å and 8 Pd at 2.80 Å [cuboctahedron]", "Pd2": "4 V at 2.72 Å and 8 Pd (4 at 2.76 and 4 at 2.77 Å) [cuboctahedron]", "Pd3": "8 Pd (4 at 2.75 and 4 at 2.76 Å) and 4 V at 2.78 Å [cuboctahedron]", "Pd4": "8 Pd (2 at 2.75, 4 at 2.77 and 2 at 2.80 Å), 2 V at 2.79 Å and 2 Hf at 2.80 Å [cuboctahedron]"}, "shortest_distances_of_other_pairs_Å": {"V–V": 3.76, "Hf–Hf": 3.92, "Hf–V": 3.98}, "lowest_mixture_of_other_formulas": [{"formula": "VPd3", "space_group": "I4/mmm", "share_of_atoms": 0.667, "formation_energy_eV_per_atom": -0.278, "structure_is_from": "the Materials Project"}, {"formula": "HfPd3", "space_group": "P6_3/mmc", "share_of_atoms": 0.333, "formation_energy_eV_per_atom": -0.881, "structure_is_from": "the Materials Project"}], "energy_above_that_mixture_meV_per_atom": 4}, "run_times": {"relaxation_and_ground_state": ["The learned potential PET-OMat, first guess at the structure, which DFT may not use (12 atoms): 11 s on 4 vCPUs (AMD EPYC).", "r²SCAN single point, 4 runs (12 atoms): from 17 s (256 k-points, light settings) to 47 s (256 k-points, spin-polarised, light settings) on 4 vCPUs (AMD EPYC), summing to 1.9 min.", "r²SCAN single point, 12 runs (spin-polarised): from 17 s (12 atoms, 486 k-points) to 57 s (24 atoms, 294 k-points) on 16 vCPUs (AMD EPYC), summing to 6.0 min.", "r²SCAN relaxation, 2 runs (12 atoms, spin-polarised, 4 steps): 15 s (196 k-points) and 19 s (486 k-points) on 16 vCPUs (AMD EPYC).", "r²SCAN single point with band energies (24 atoms, 294 k-points, bands at 72 k-points, spin-polarised): 82 s on 16 vCPUs (AMD EPYC).", "r²SCAN single point with density of states (24 atoms, 64 k-points, 512-point k-mesh for the density of states, spin-polarised): 41 s on 16 vCPUs (AMD EPYC).", "r²SCAN+SOC single point with density of states (24 atoms, 64 k-points, 512-point k-mesh for the density of states): 2.8 min on 16 vCPUs (AMD EPYC).", "Together these used 3.2 vCPU-hours."]}}